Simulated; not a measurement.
{"material": "amorphous As₅₀Se₅₀", "family": "infrared chalcogenide glasses", "design": {"base": "As", "second": "Se", "second_percent": 50, "third": null, "third_percent": 0, "fourth": null, "fourth_percent": 0}, "nominal_atomic_percent": {"As": 50.0, "Se": 50.0}, "method": "A learned potential (a NEP) cooled 6 melts of about 100 atoms (starting temperature 1200 K) at 0.7 K/ps, under 0.3 GPa, and another, PET-MAD, annealed them. r²SCAN+rVV10 then relaxed each glass's atoms and volume at 0 K. The melts were cooled under a load, which was chosen to bring six trial glasses near their measured densities. So fast a quench leaves more disorder than a real glass has, and the composition may really crystallise or unmix. VASP then calculated the cells in r²SCAN+rVV10 at one k-point, without spin. A cell counts as relaxed if no force is over 0.15 eV/Å. A learned potential proposes how the ions follow a strain or a field, and directions in which it slides are pinned. That can leave one cell's modulus a fifth too high. The moduli are Voigt's averages, an upper bound. Neighbours are counted within 0.4 Å of the sum of their covalent radii but not across four-membered rings, and their means are over the atoms. The mean bond length averages each kind of bond's median. The formation energy is from the elements' crystals and molecules, whose runs had their own cutoff and k-meshes, with no correction. The electrons' responses are plain r²SCAN's. The spectrum is of independent electrons on a finer mesh, with the empty bands raised by HSE06's shift. Tauc's line is fitted where α is 100,000 to 400,000 per cm. The index is at 1550 nm, from that spectrum alone. The index leaves out the defects' absorption, below the Tauc gap or under 0.25 eV in r²SCAN. A nearly gapless cell's index can be a fifth from the others'.", "check_against_measurements": {"summary": "Against measurements on chalcogenide films and glasses, this method's mean error, and its root-mean-square error in a change, were: density 3% low and 4% (32 cases, and 1 with no value); Young's modulus 14% low and 20% (32 cases); index 7% high and 11% (18 cases); dielectric constant κ 4% high and 24% (8 cases, and 2 with no value); Tauc gap 22% low and 29% (27 cases). Over amorphous materials of all sorts, they were 1% high and 2% for 50 bond lengths, and 1% high and 13% for 53 coordination numbers. Between like materials the Tauc gap did no better than predicting no change. There were too few cases to judge dielectric constant κ. No formation energy or thermal conductivity was compared.", "properties": {"density": {"bar": "met", "least_change_taken_as_resolved": "10%"}, "Young's modulus": {"bar": "missed, with an error in a change of 20%, against a bar of 13% and 44% for predicting no change", "least_change_taken_as_resolved": "22%"}, "refractive index": {"bar": "missed, with an error in a change of 11%, against a bar of 3.5% and 22% for predicting no change", "least_change_taken_as_resolved": "13%"}, "mean bond length": {"bar": "missed, with an error in a change of 2.7% among films, against a bar of 2% and 22% for predicting no change", "least_change_taken_as_resolved": "4%"}, "mean coordination number": {"bar": "missed, with an error in a change of 13% (15% among films), against a bar of 10% and 69% for predicting no change", "least_change_taken_as_resolved": "17%"}}, "failed": {"Tauc gap, between like materials": "an error in a change of 29%, against a bar of 9% and 24% for predicting no change"}}, "remarks": ["Tauc's line is fitted to the cells' mean r²SCAN spectrum of independent electrons, raised by that much, where α is 100,000 to 400,000 cm⁻¹."], "density_g_per_cm3": {"mean": 4.455, "standard_error": 0.021, "cells": 6}, "youngs_modulus_gpa": {"mean": 16.903, "standard_error": 1.0, "cells": 6}, "refractive_index": {"mean": 3.058, "standard_error": 0.034, "cells": 4}, "static_dielectric_constant": {"mean": 11.987, "standard_error": 0.516, "cells": 2}, "tauc_gap_ev": {"mean": 1.286, "standard_error": 0.067, "cells": 4}, "mean_coordination": {"mean": 2.503, "standard_error": 0.003, "cells": 6}, "mean_bond_length_angstrom": {"mean": 2.442, "standard_error": 0.001, "cells": 6}, "formation_energy_ev_per_atom": {"mean": -0.009, "standard_error": 0.003, "cells": 6}, "reuss_lower_bound_on_youngs_modulus_gpa": 14.531, "neighbours": {"As": {"As": {"number": 1.027, "median_distance_angstrom": 2.51}, "Se": {"number": 1.983, "median_distance_angstrom": 2.425}}, "Se": {"As": {"number": 1.983, "median_distance_angstrom": 2.425}}}, "spectrum": {"note": "Near and below the gap it includes the defect states that so fast a quench leaves.", "photon_energy_ev": [0.3, 0.8, 1.3, 1.8, 2.3, 2.8, 3.3, 3.8, 4.3], "epsilon_2": [0.0, 1.241, 0.839, 2.434, 5.336, 7.8, 9.693, 10.391, 11.003]}, "notes_on_the_results": {"remarks": ["Cell 1 gave no response to a field. The electrons didn't reach self-consistency.", "Cell 4 gave no response to a field. Its gap in r²SCAN is under 0.25 eV, which is too narrow for a finite field.", "HSE06's highest filled and lowest empty levels at Γ, which may be a defect's, lie 1.61, 1.26, 1.08, 0.34 eV apart in the cells. It puts the six levels on each side of the gap 0.45 eV further apart, on average, than r²SCAN does.", "The cells' own indices are 2.993, 3.068, 3.022, 3.148, and those cells' mean density is 4.477 g/cm³."]}, "run_times": ["melt and quench on a learned NEP in LAMMPS, and an anneal on PET-MAD-S 1.6, 6 runs (100 atoms): 823 to 1,149 s each on 4 vCPUs (AMD EPYC, Intel Xeon).", "r²SCAN+rVV10 relaxation in VASP, 6 runs (100 atoms): 485 to 2,136 s each on 16 vCPUs (AMD EPYC, Intel Xeon).", "r²SCAN response to a field in VASP, with no result, 2 runs: 115 to 6,590 s each on 16 vCPUs (AMD EPYC).", "r²SCAN+rVV10 elastic constants in VASP, 6 runs (100 atoms): 748 to 1,583 s each on 16 vCPUs (AMD EPYC, Intel Xeon).", "HSE06 levels in VASP, 4 runs (100 atoms): 157 to 289 s each on 16 vCPUs (AMD EPYC, Intel Xeon).", "r²SCAN optical spectrum in VASP, 4 runs (100 atoms): 380 to 680 s each on 16 vCPUs (AMD EPYC, Intel Xeon).", "r²SCAN response to a field in VASP, 2 runs (100 atoms): 2,269 to 2,383 s each on 16 vCPUs (AMD EPYC).", "r²SCAN+rVV10 force constants in VASP, 2 runs (100 atoms): 287 to 697 s each on 16 vCPUs (AMD EPYC)."]}